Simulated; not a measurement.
{"formula": "Tl2Ta2O7", "space_group": "Fd-3m", "property": "relaxed structure and formation energy", "method": {"name": "r²SCAN", "program": "our DFT code", "known_error": "On oxides and halides in our tests, it missed measured formation enthalpies by 0.07 eV per atom and volumes by 1% on average. Its competing phases and elements may have used any of our builds. Put on one zero, their energies agreed within 0.13 meV per atom in nine of ten, but about one magnetic run in fifty ended in another state."}, "notes": ["A learned potential took the relaxation's first steps, and DFT finished it. No distortion of lower symmetry was looked for, except any that an order of spins or orbitals brings, so the crystal may be unstable against one.", "The hull is built from a list of measured and predicted phases of these elements, in the same method. Most of those were relaxed by a learned potential and then loosely by DFT, which in a few left the potential's cell as it was.", "In our tests the cohesive energies of 22 transition metals missed by 0.4 eV per atom on average, and a compound carries its elements' errors in proportion.", "Without spin–orbit coupling, which lowers free atoms of Tl, Pb, Bi and Po, the cohesive energy is too high.", "A label such as O1 counts that element's sites, in the structure's order.", "The formation energy is relative to hcp Tl, bcc Ta and O₂ molecules.", "Our list of phases has no other structure of this formula, so none was compared."], "caution": "Some of these results are doubtful; see the notes after them.", "structure": {"origin_choice": 2, "cell": {"a": 10.624}, "sites": [["Tl", "16c", 0, 0, 0], ["Ta", "16d", 0.5, 0.5, 0.5], ["O", "8a", 0.125, 0.125, 0.125], ["O", "48f", 0.4384, 0.125, 0.125]], "relaxed_in": "r²SCAN", "before_relaxation": {"source": "a calculated one from the Alexandria database", "space_group": "Fd-3m", "origin_choice": 2, "cell": {"a": 10.737}, "sites": [["Tl", "16c", 0, 0, 0], ["Ta", "16d", 0.5, 0.5, 0.5], ["O", "8a", 0.125, 0.125, 0.125], ["O", "48f", 0.4392, 0.125, 0.125]]}}, "values": {"formation_energy_eV_per_atom": -2.265, "energy_above_hull_meV_per_atom": 48, "cohesive_energy_eV_per_atom": 5.9, "band_gap_eV": 0.0, "states_at_fermi_level_per_eV_per_atom": 0.04, "unenhanced_sommerfeld_coefficient_mJ_per_K2_per_mol_of_atoms": 0.09, "density_g_per_cm3": 9.78, "volume_Å3_per_atom": 13.63, "magnetic_order": "none", "formation_energy_with_spin_orbit_eV_per_atom": -2.237, "band_gap_with_spin_orbit_eV": 0.0, "states_at_fermi_level_with_spin_orbit_per_eV_per_atom": null, "dimensions_of_bonding": 3, "is_polar": false, "nearest_neighbours_Å": {"Ta–O": 1.99, "Tl–O": 2.3}, "neighbours": {"Tl": "8 O (2 at 2.30 and 6 at 2.75 Å, the nearest two 180° apart)", "Ta": "6 O at 1.99 Å [TaO₆ octahedron]", "O1": "4 Tl at 2.30 Å", "O2": "2 Ta at 1.99 Å (142° apart) and 2 Tl at 2.75 Å"}, "shortest_distances_of_other_pairs_Å": {"Tl–Tl": 3.76, "Tl–Ta": 3.76, "Ta–Ta": 3.76}, "lowest_mixture_of_other_formulas": [{"formula": "Tl3Ta3O10", "space_group": "I4_1/amd", "share_of_atoms": 0.727, "formation_energy_eV_per_atom": -2.372, "structure_is_by_analogy": true}, {"formula": "TlTaO4", "space_group": "P2/c", "share_of_atoms": 0.273, "formation_energy_eV_per_atom": -2.156, "structure_is_by_analogy": true}], "energy_above_that_mixture_meV_per_atom": 48}, "notes_on_the_results": {"notes": ["The values with spin–orbit coupling rest on a further run, with no atom moved. All the others leave it out. In our tests on six compounds, our DFT code and VASP differed by 0.01 eV per atom on average in the coupling's effect on the formation energy. The states vary steeply with energy near the Fermi level, so their average can be far from the density at that level itself.", "The states at the Fermi level are averaged over about 0.1 eV. Its bands overlap so little that this average may be what gives it most of them, so they and the Sommerfeld coefficient are only rough.", "Through its 8 O, Tl shares edges with 6 Tl and 6 Ta. Through its 6 O, Ta shares edges with 6 Tl, and corners with 6 Ta (Ta–O–Ta 142°).", "The relaxed crystal is itself among the listed phases, one from Alexandria.", "No lower state came from starting with parallel or opposed spins.", "Any gap is under 0.05 eV, as the valence and conduction bands touch or nearly do. They are at most 0.01 eV apart.", "With spin–orbit coupling it has no gap, as the valence and conduction bands touch. Without it there is none, as they touch.", "Its bands, in r²SCAN, touch or overlap only slightly, and that functional can close a real gap."]}, "run_times": {"relaxation_and_ground_state": ["The learned potential PET-MAD, first guess at the structure, which DFT may not use (22 atoms): 10 s on 4 vCPUs (Intel Xeon).", "Our DFT code, r²SCAN single point, 11 runs: from 5 s (22 atoms, 3×3×3 k-mesh, spin-polarised) to 39 s (44 atoms, 32 k-points, spin-polarised, light settings) on 4 vCPUs, summing to 2.8 min.", "Our DFT code, r²SCAN relaxation (22 atoms, 5×5×5 k-mesh, 4 steps): 16 s on 4 vCPUs (Intel Xeon 6975P-C).", "Our DFT code, r²SCAN single point with band energies, 2 runs (22 atoms, 6×6×6 k-mesh): 8 s (bands at 47 k-points) and 14 s (bands at 108 k-points) on 16 vCPUs (Intel Xeon).", "Our DFT code, r²SCAN single point with band energies (22 atoms, 6×6×6 k-mesh, bands at 2 k-points): 20 s on 4 vCPUs (Intel Xeon).", "Our DFT code, r²SCAN single point with density of states (22 atoms, 4×4×4 k-mesh, 8×8×8 k-mesh for the density of states): 8 s on 16 vCPUs (Intel Xeon).", "Our DFT code, r²SCAN+SOC single point with density of states (22 atoms, 4×4×4 k-mesh, 8×8×8 k-mesh for the density of states): 85 s on 16 vCPUs (Intel Xeon).", "Our DFT code, r²SCAN+SOC single point with band energies (22 atoms, 4×4×4 k-mesh, bands at 7 k-points): 20 s on 16 vCPUs (Intel Xeon).", "Together these used 50 vCPU-minutes."]}}